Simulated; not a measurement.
{"formula": "GdScO2", "space_group": "R-3m", "property": "refractive index and optical absorption", "method": {"name": "r²SCAN by independent particles, moved to HSE06's gap, without excitons, local fields, phonons or spin–orbit coupling", "program": "dft", "known_error": "We have no test on magnets, and in our tests on 54 other crystals with direct gaps over 1.2 eV, it missed the refractive index measured below the gap by 3% on average."}, "notes": ["In a magnet one shift for all transitions is crude, and those within an ion's own shell, which colour many such crystals, are missing. r²SCAN misplaces the f levels of Gd, so the transitions from or to them are unreliable.", "The remaining notes are on the crystal's structure and ground state.", "r²SCAN can choose the wrong magnetic order, or give one to a crystal that really has none."], "caution": "The crystal's structure or ground state is in some doubt; see the notes after the results.", "values": {"refractive_index_at_long_wavelengths": 3.41, "electronic_permittivity": 11.6, "refractive_index_at_589_nm": 2.04, "refractive_index_at_589_nm_by_polarisation": {"across c": 1.89, "along c": 2.78}, "birefringence_at_long_wavelengths": 1.083, "birefringence_at_589_nm": 0.895, "abbe_number": null, "onset_of_direct_absorption_at_1_per_μm_eV": 0.84, "onset_above_band_gap_eV": 0.25, "onset_of_direct_absorption_at_10_per_μm_eV": 1.09, "direct_absorption_at_589_nm_per_μm": 44, "efficiency_of_an_ideal_solar_cell_0.5_μm_thick_by_direct_absorption_percent": 15.4}, "structure": {"cell": {"a": 3.629, "c": 18.304}, "sites": [["Gd", "3a", 0, 0, 0], ["Sc", "3b", 0, 0, 0.5], ["O", "6c", 0, 0, 0.3902]], "relaxed_in": "r²SCAN", "starting_structure": "a calculated one from the Alexandria database"}, "ground_state": {"method": "r²SCAN", "program": "dft", "energy_above_hull_meV_per_atom": 101, "magnetic_order": "antiferromagnetic"}, "notes_on_the_results": {"notes": ["Every transition is moved up by 0.06 eV, which makes the least direct gap 0.84 eV, as in HSE06. The band gap in HSE06 is 0.59 eV, and without phonons nothing is absorbed between the two.", "The transition across r²SCAN's least direct gap is weak: its Kane energy 2|p|²/m is 0.13 eV, as a mean over polarisations (0.20 across c and 0.00 along c). The first transition at that point whose mean Kane energy is 1 eV or more lies 2.38 eV higher.", "Some polarisation reaches 1 per μm at 0.84 eV, and at 0.94 eV all of them do, a spread of 0.10 eV. By axis, it is first reached at 0.84 eV across c and 0.94 eV along c.", "Up to 8 eV, the mean ε₂, smoothed, has peaks of 14 at 1.7 eV, 5.0 at 3.8 eV and 4.0 at 7.4 eV.", "Light of 589 nm lies above the direct gap, so the index there is the real part of a complex one, which we haven't tested and which can change fast with the wavelength. The mean index doesn't rise from 656 nm to 486, where it is 2.50 and 1.22, so it has no Abbe number.", "Sunlight (AM1.5G) offers 62.7 mA/cm² above the band gap of 0.59 eV, of which a film 500 nm thick on a mirror, with no reflection at its front, absorbs 52.5 by direct transitions. With only the radiative loss of a perfect absorber with that gap, a film's efficiency would be 15.4%.", "The onsets share the error of HSE06's gap. In our tests on 27 semiconductors to which it gave under 1 eV, HSE06 missed the measured gap by 0.2 eV on average.", "The remaining notes are on the crystal's structure and ground state.", "In r²SCAN, a gap as narrow as this crystal's is often half the real one, or less."]}, "run_times": {"this_property": ["HSE06 single point with band energies (8 atoms, 64 k-points, bands at 2 k-points, spin-polarised): 37 s on 16 vCPUs (AMD EPYC).", "PBEsol+U single point, 2 runs (8 atoms, 16 k-points, spin-polarised): 4 to 10 s each on 4 vCPUs (Intel Xeon).", "PBEsol+U search for the lowest filling of the orbitals (8 atoms, 16 k-points, spin-polarised, light settings): 12 s on 4 vCPUs (Intel Xeon).", "HSE06 single point with band energies (8 atoms, 64 k-points, bands at 2 k-points, spin-polarised): 48 s on 16 vCPUs (AMD EPYC).", "r²SCAN single point with independent-particle optics, 2 runs (8 atoms, 289 k-points, spin-polarised): 41 s (1 k-point for the optics, 46 empty bands) and 19 min (63 empty bands) on 4 vCPUs (AMD EPYC).", "Together these used 1.7 vCPU-hours."]}}